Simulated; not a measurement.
{"formula": "CuIn2AsS2", "space_group": "I-4m2", "property": "effective masses", "method": {"name": "HSE06 with spin–orbit coupling and without phonons, as the bare bands' conductivity masses, averaged over each edge's carriers at 300 K", "program": "dft"}, "notes": ["The remaining notes are on the crystal's structure and ground state.", "r²SCAN puts Cu's and Ag's filled d levels too high, so such a compound's gap is typically 0.6 to 1.1 eV too narrow, and can close."], "caution": "Some of these results are doubtful; see the notes after them.", "values": {"electron_mass_mₑ": 0.099, "electron_mass_in_the_lightest_direction_mₑ": 0.09, "electron_mass_in_the_heaviest_direction_mₑ": 0.1, "electron_density_of_states_mass_mₑ": 0.09, "effective_density_of_conduction_states_at_300_K_per_cm3": 6.8e+17, "hole_mass_mₑ": 0.9, "hole_mass_in_the_lightest_direction_mₑ": 0.84, "hole_mass_in_the_heaviest_direction_mₑ": 0.93, "hole_density_of_states_mass_mₑ": 1.2, "effective_density_of_valence_states_at_300_K_per_cm3": 3.5e+19}, "structure": {"cell": {"a": 4.1, "c": 16.813}, "sites": [["Cu", "2a", 0, 0, 0], ["In", "4e", 0, 0, 0.3449], ["As", "2c", 0, 0.5, 0.25], ["S", "4f", 0, 0.5, 0.5676]], "relaxed_in": "r²SCAN", "starting_structure": "a calculated one, made by putting other elements into a structure from the Materials Project or the Crystallography Open Database and relaxing it with the learned potential PET-OMat"}, "ground_state": {"method": "r²SCAN", "program": "dft", "energy_above_hull_meV_per_atom": 34, "magnetic_order": "none"}, "notes_on_the_results": {"notes": ["Electrons at 300 K, from the DFT code's levels in HSE06, with spin–orbit coupling. The sums are on a k-mesh of 93,312 points, which is filled where there are carriers. HSE06's levels were found at 35 distinct points, and give a gap of 0.63 eV. The electrons lie in one valley at Γ.", "Over all their valleys, the conductivity mass is 0.10 mₑ in the ab plane and 0.090 along c, with a harmonic mean of 0.099. The density-of-states mass is 0.090 mₑ, and so the complexity factor is 0.9, which is that mass over the conductivity mass's harmonic mean in all three directions, both unrounded, to the power 3/2. Among the calculated states within 0.1 eV of the edge, the next band lies at least 2.16 eV higher at the same wavevector.", "By our limits, HSE06 was made self-consistent on a thinned k-mesh here. In our tests such a mesh left light masses up to 7% off where the direct gap was under 0.8 eV.", "Holes at 300 K, from the DFT code's levels in HSE06, with spin–orbit coupling. The sums are on a k-mesh of 21,600 points, which is filled where there are carriers. HSE06's levels were found at 264 distinct points, and give a gap of 0.63 eV. The holes lie in one valley at Γ.", "Over all their valleys, the conductivity mass is 0.93 mₑ in the ab plane and 0.84 along c, with a harmonic mean of 0.90. The density-of-states mass is 1.24 mₑ, and so the complexity factor is 1.6, which is that mass over the conductivity mass's harmonic mean in all three directions, both unrounded, to the power 3/2. Among the calculated states within 0.1 eV of the edge, the next band lies at least 0.04 eV lower at the same wavevector.", "These values aren't quite converged: between two k-meshes the masses differ by up to 9%, and the complexity factors by up to 7%."], "on_the_method": {"known_error": "We have no test on so narrow a gap, and in our tests on 15 crystals without moments and with gaps over 1 eV, HSE06's electron masses were typically 10% from the measured ones, while holes' are less sure."}}, "run_times": {"this_property": ["HSE06 single point with band energies, 2 runs (6 atoms, 147 k-points): 38 s (bands at 3 k-points) and 54 s (bands at 1 k-point) on 16 vCPUs.", "HSE06 single point (6 atoms, 147 k-points): 21 s on 16 vCPUs (AMD EPYC).", "r²SCAN single point with band energies, 2 runs (6 atoms, 75 k-points, bands at 32 k-points): 8 to 9 s each on 4 vCPUs (AMD EPYC).", "HSE06+SOC single point with band energies, 27 runs (6 atoms, 75 k-points): from 1.7 min (bands at 3 k-points) to 15 min (bands at 22 k-points) on 16 vCPUs (AMD EPYC), summing to 3.0 h.", "Together these used 48 vCPU-hours."]}}